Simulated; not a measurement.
{"formula": "La3SbTe2", "space_group": "C2/c", "property": "relaxed structure and formation energy", "method": {"name": "r²SCAN+rVV10", "program": "dft"}, "notes": ["A learned potential took the relaxation's first steps, and DFT finished it. No distortion of lower symmetry was looked for, except any that an order of spins or orbitals brings, so the crystal may be unstable against one.", "The values with spin–orbit coupling rest on a further run, with no atom moved. All the others leave it out.", "The hull is built from a list of measured and predicted phases of these elements, in the same method. Most of those were relaxed by a learned potential and then loosely by DFT, which in a few left the potential's cell as it was.", "The states at the Fermi level are averaged over about 0.1 eV.", "A label such as La1 counts that element's sites, in the structure's order.", "The formation energy is relative to double hcp La, rhombohedral Sb and trigonal Te."], "structure": {"cell": {"a": 7.944, "b": 13.733, "c": 7.954, "beta": 109.42}, "sites": [["La", "4c", 0.25, 0.25, 0], ["La", "8f", 0.2424, 0.081, 0.4991], ["Sb", "4e", 0, 0.915, 0.25], ["Te", "4e", 0, 0.2517, 0.25], ["Te", "4e", 0, 0.5831, 0.25]], "relaxed_in": "r²SCAN+rVV10", "before_relaxation": {"source": "a calculated one from the Alexandria database", "space_group": "C2/c", "cell": {"a": 7.967, "b": 13.775, "c": 7.969, "beta": 109.45}, "sites": [["La", "4c", 0.25, 0.25, 0], ["La", "8f", 0.2431, 0.0812, 0.4993], ["Sb", "4e", 0, 0.9151, 0.25], ["Te", "4e", 0, 0.2515, 0.25], ["Te", "4e", 0, 0.5831, 0.25]]}}, "values": {"formation_energy_eV_per_atom": -1.767, "energy_above_hull_meV_per_atom": 0, "cohesive_energy_eV_per_atom": 5.18, "band_gap_eV": 0.0, "states_at_fermi_level_per_eV_per_atom": 0.52, "unenhanced_sommerfeld_coefficient_mJ_per_K2_per_mol_of_atoms": 1.21, "density_g_per_cm3": 6.44, "volume_Å3_per_atom": 34.1, "magnetic_order": "none", "formation_energy_with_spin_orbit_eV_per_atom": -1.764, "band_gap_with_spin_orbit_eV": 0.0, "states_at_fermi_level_with_spin_orbit_per_eV_per_atom": 0.52, "dimensions_of_bonding": 3, "is_polar": false, "nearest_neighbours_Å": {"La–Sb": 3.2, "La–Te": 3.24}, "neighbours": {"La1": "2 Sb at 3.23 Å and 4 Te at 3.24 Å", "La2": "2 Sb at 3.20 and 3.21 Å and 4 Te (2 at 3.25, 1 at 3.28 and 1 at 3.29 Å)", "Sb": "6 La (2 at 3.20, 2 at 3.21 and 2 at 3.23 Å) [octahedron]", "Te1": "6 La (2 at 3.24, 2 at 3.25 and 2 at 3.28 Å) [TeLa₆ octahedron]", "Te2": "6 La (2 at 3.24, 2 at 3.25 and 2 at 3.29 Å) [TeLa₆ octahedron]"}, "lowest_mixture_of_other_formulas": [{"formula": "La6SbTe5", "space_group": "C2/m", "share_of_atoms": 0.5, "formation_energy_eV_per_atom": -1.808, "structure_is_from": "Alexandria"}, {"formula": "La2SbTe", "space_group": "R-3m", "share_of_atoms": 0.5, "formation_energy_eV_per_atom": -1.725, "structure_is_by_analogy": true}], "energy_above_that_mixture_meV_per_atom": -1}, "notes_on_the_results": {"notes": ["Through its 4 Te, La1 shares edges with 4 La, and corners with 12 La (La–Te–La 89 to 179°). Through its 4 Te, La2 shares edges with 5 La, and corners with 10 La (La–Te–La 88 to 179°). That count leaves out Sb.", "Another structure of this formula, one from Alexandria in space group Immm, lies 1 meV per atom below the crystal, which counts as a tie, and has nearly the same volume.", "No lower state came from starting with parallel spins."], "on_the_method": {"known_error": "On compounds with a large volume per atom in our tests, it missed measured formation enthalpies by 0.06 eV per atom and volumes by 1.7% on average. Its competing phases and elements may have used any of our builds. Put on one zero, their energies agreed within 0.13 meV per atom in nine of ten, but about one magnetic run in fifty ended in another state."}}, "run_times": {"relaxation_and_ground_state": ["The learned potential PET-MAD, first guess at the structure, which DFT may not use (12 atoms): 13 s on 4 vCPUs (Intel Xeon).", "r²SCAN+rVV10 single point (12 atoms, 3×3×3 k-mesh, spin-polarised): 25 s on 4 vCPUs (Intel Xeon).", "r²SCAN+rVV10 single point, 4 runs (12 atoms): from 12 s (84 k-points, spin-polarised, light settings) to 18 s (240 k-points) on 16 vCPUs (AMD EPYC), summing to 56 s.", "r²SCAN+rVV10 relaxation (12 atoms, 96 k-points, 4 steps): 20 s on 16 vCPUs (AMD EPYC).", "r²SCAN+rVV10 single point with band energies (12 atoms, 5×5×5 k-mesh, bands at 193 k-points): 28 s on 16 vCPUs (AMD EPYC).", "r²SCAN+rVV10 single point with density of states (12 atoms, 60 k-points, 480-point k-mesh for the density of states): 25 s on 16 vCPUs (AMD EPYC).", "r²SCAN+rVV10+SOC single point with density of states (12 atoms, 60 k-points, 480-point k-mesh for the density of states): 91 s on 16 vCPUs (AMD EPYC).", "Together these used 61 vCPU-minutes."]}}